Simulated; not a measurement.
{"formula": "Ag5AlF8", "space_group": "I-4", "property": "Bader charges", "method": {"name": "r²SCAN, with Bader's analysis of the density", "program": "our DFT code", "known_error": "In our tests on over 100 crystals, our DFT code's and VASP's mean charges of an element differed by 0.01 e in the median, and by about 0.3 e at most, in perchlorates, where our DFT code's match a calculation with all the electrons."}, "notes": ["Sites are numbered by element in the order of the structure's list, and are given only where an element's atoms differ by 0.05 e or more.", "A Bader charge is not an oxidation state: in a salt it's usually smaller, and in an alloy it also counts how the atoms share the space.", "Our own script averages the atoms' charges, and gives any maximum of the density on a bond between two like atoms of a non-metal or metalloid to those atoms.", "The remaining notes are on the crystal's structure and ground state.", "r²SCAN puts Cu's and Ag's filled d levels too high, so such a compound's gap is typically 1 to 2 eV too narrow, and can close."], "caution": "The crystal's structure or ground state is in some doubt; see the notes after the results.", "values": {"mean_charges_e": {"Ag": 0.75, "Al": 2.62, "F": -0.8}, "charges_of_unlike_sites_e": {"Ag1": 0.71, "Ag2": 0.76, "F1": -0.87, "F2": -0.73}, "mean_basin_volumes_Å3": {"Ag": 21.1, "Al": 3.5, "F": 13.9}}, "structure": {"cell": {"a": 9.097, "c": 5.408}, "sites": [["Ag", "2a", 0, 0, 0], ["Ag", "8g", 0.1664, 0.2461, 0.7502], ["Al", "2c", 0, 0.5, 0.25], ["F", "8g", 0.0309, 0.6491, 0.4342], ["F", "8g", 0.0638, 0.7582, 0.9661]], "relaxed_in": "r²SCAN", "starting_structure": "a calculated one from the Alexandria database"}, "ground_state": {"method": "r²SCAN", "program": "our DFT code", "energy_above_hull_meV_per_atom": 146, "magnetic_order": "none"}, "notes_on_the_results": {"notes": ["The remaining notes are on the crystal's structure and ground state.", "The crystal's relaxation moved far from the starting structure."]}, "run_times": {"this_property": ["Our DFT code, r²SCAN single point with Bader charges (14 atoms, 160 k-points): 24 s on 4 vCPUs (AMD EPYC)."]}}